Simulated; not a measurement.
{"formula": "CdC2O4·3H2O", "space_group": "P-1", "property": "effective masses", "method": {"name": "r²SCAN+rVV10 without spin–orbit coupling or phonons, as the bare bands' conductivity masses, averaged over each edge's carriers at 300 K", "program": "The DFT code and BoltzTraP2 26.3.1"}, "notes": ["A carrier's mass is the harmonic mean over directions.", "The distance to the next band is the least at one k-point, among the states within 0.1 eV of the edge.", "Coordinates of k are in the reciprocal axes of the conventional cell.", "The remaining notes are on the crystal's structure and ground state.", "The gap in r²SCAN+rVV10 is typically 20 to 30% too narrow, by our tests."], "caution": "Some of these results are doubtful; see the notes after them.", "values": {"electron_mass_mₑ": 8.5, "electron_masses_by_direction_mₑ": {"at 21° from the normal to the bc plane": 4.3, "at 12° from [101]": 10, "at 7° from the normal to the ac plane": 35}, "electron_mass_within_layers_mₑ": 6.2, "electron_density_of_states_mass_mₑ": 11, "effective_density_of_conduction_states_at_300_K_per_cm3": 9.2e+20, "conduction_bottom_at": "near k = (0.11, 0.43, 0.25)", "distance_to_the_next_conduction_band_eV": 0.07, "hole_mass_mₑ": 6.0, "hole_masses_by_direction_mₑ": {"at 5° from [101]": 3.1, "at 24° from [11−1]": 8.9, "at 17° from the normal to the ac plane": 15}, "hole_mass_within_layers_mₑ": 4.6, "hole_density_of_states_mass_mₑ": 12, "effective_density_of_valence_states_at_300_K_per_cm3": 1e+21, "valence_top_at": "near k = (−0.15, 0.21, 0.4)", "distance_to_the_next_valence_band_eV": 0.0}, "structure": {"cell": {"a": 5.98, "b": 6.501, "c": 8.352, "alpha": 74.53, "beta": 73.57, "gamma": 80.72}, "sites": [["Cd", "2i", 0.0497, 0.2978, 0.2049], ["H", "2i", 0.0379, 0.8887, 0.1445], ["H", "2i", 0.2405, 1.0093, 0.5678], ["H", "2i", 0.2815, 0.9023, 0.1683], ["H", "2i", 0.3969, 0.8386, 0.6808], ["H", "2i", 0.388, 0.7619, 0.4148], ["H", "2i", 0.3986, 0.3041, 0.722], ["C", "2i", 0.0592, 0.3961, 0.5486], ["C", "2i", 0.4325, 0.584, 0.9414], ["O", "2i", 0.0875, 0.3937, 0.6928], ["O", "2i", 0.1183, 0.2423, 0.4771], ["O", "2i", 0.1581, -0.0133, 0.1135], ["O", "2i", 0.2215, 0.5566, 0.9622], ["O", "2i", 0.2868, 0.8551, 0.6087], ["O", "2i", 0.4318, 0.7231, 0.3034], ["O", "2i", 0.459, 0.2673, 0.1641]], "relaxed_in": "r²SCAN+rVV10", "starting_structure": "a measured one from the Crystallography Open Database"}, "ground_state": {"method": "r²SCAN+rVV10", "program": "dft", "energy_above_hull_meV_per_atom": 37, "magnetic_order": "none"}, "notes_on_the_results": {"notes": ["HSE06 puts the valence top at Γ, so the holes' masses may differ from these."], "on_the_method": {"known_error": "We have no test on bands as narrow as its electrons' and holes', whose masses depend strongly on the functional, and whose real carriers often hop as small polarons."}}, "run_times": {"this_property": ["r²SCAN+rVV10 single point with band energies, 6 runs (32 atoms, 40 k-points): from 6 s (bands at 2 k-points) to 30 s (bands at 320 k-points) on 16 vCPUs (AMD EPYC), summing to 1.9 min.", "BoltzTraP2, band interpolation and Boltzmann transport (32 atoms, 6 bands, 629 irreducible k-points): 9 s on 4 vCPUs (Intel Xeon).", "Together these used 30 vCPU-minutes."]}}